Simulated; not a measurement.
{"series": "A free film of a compound in the phase monoclinic (P2₁/c) with (-101) faces, 8 layers of cations thick, at its crystal's own lattice, with 2 × (H2O taken up) on each face of the cell", "what_changes": "the compound", "about": "These values are gathered from the members' own records, and the series may have further members that aren't given here. A pair of members is compared in the methods that have both. The methods disagree on it if two put it in opposite orders, each by more than any stated margin, and it's otherwise too close to tell if one is within that margin. Signs are counted likewise. A percentage is null where the mean size is within the margin. Agreement between methods doesn't show that they're right.", "quantities": [{"quantity": "the mean surface energy of its two faces, against free H2O at 0 K, in J/m²", "methods_and_checks": ["Single points, in VASP unless another code is named, on r²SCAN+rVV10 structures that the learned potential PET-MAD searched, at 0 K with static nuclei. One-shot HSE06 is HSE06's energy and levels on r²SCAN+rVV10's orbitals, without self-consistency. r²SCAN+rVV10's adsorption energies of water, with no vibrations, against 10 heats measured on oxides' powders: 39% off on average (our mark is 25%), and 10 are too large in size; the changes between them are 59% off (mark 50%), and 26 of 33 go the right way. This missed our marks. r²SCAN+rVV10's adsorption energies of water and ammonia, with no vibrations, against 6 from thermal desorption off single faces of TiO2 and MgO: 24% off on average (our mark is 25%), and 5 are too large in size; the changes between them are 40% off (mark 50%), and 6 of 6 go the right way. This met our marks. r²SCAN+rVV10's surface energies with water, against 7 measured on powders: 62% off on average (our mark is 25%), and 0 are too large in size; the changes between them are 92% off (mark 50%), and 13 of 17 go the right way. This missed our marks. A search with twice the effort, from another seed, found a lower form, by over 0.02 J/m², in 3 of 34 films with an ending or moved ions that keep their phase. The largest gain was 0.09 J/m², or 8% of their mean surface energy. The records give the forms so found, but a film with no such start may have missed as much."], "members": [{"member": "HfO2", "r²SCAN+rVV10": 0.241, "r²SCAN": 0.123, "PBEsol": 0.072, "LDA": -0.036, "one-shot HSE06": 0.134}, {"member": "ZrO2", "r²SCAN+rVV10": 0.221, "r²SCAN": 0.114, "PBEsol": 0.07, "LDA": -0.031, "one-shot HSE06": 0.129}, {"member": "Hf0.5Zr0.5O2", "r²SCAN+rVV10": 0.229, "r²SCAN": 0.116, "PBEsol": 0.068, "LDA": -0.038, "one-shot HSE06": 0.126}], "agreement": {"margin": 0.02, "all methods": {"on_each_member's_sign": {"agree": 0, "disagree": 3}, "on_each_pair's_order": {"agree": 0, "disagree": 0, "too_close_to_tell": 3}}, "r²SCAN against r²SCAN+rVV10": {"on_each_member's_sign": {"agree": 3, "disagree": 0}, "on_each_pair's_order": {"agree": 0, "disagree": 0, "too_close_to_tell": 3}, "mean_difference": -0.113, "mean_absolute_difference_as_percent_of_the_mean_size": 48.9, "mean_absolute_difference_in_changes_between_members_as_percent_of_their_mean_size": null}, "PBEsol against r²SCAN+rVV10": {"on_each_member's_sign": {"agree": 3, "disagree": 0}, "on_each_pair's_order": {"agree": 0, "disagree": 0, "too_close_to_tell": 3}, "mean_difference": -0.16, "mean_absolute_difference_as_percent_of_the_mean_size": 69.6, "mean_absolute_difference_in_changes_between_members_as_percent_of_their_mean_size": null}, "LDA against r²SCAN+rVV10": {"on_each_member's_sign": {"agree": 0, "disagree": 3}, "on_each_pair's_order": {"agree": 0, "disagree": 0, "too_close_to_tell": 3}, "mean_difference": -0.265, "mean_absolute_difference_as_percent_of_the_mean_size": 115.2, "mean_absolute_difference_in_changes_between_members_as_percent_of_their_mean_size": null}, "one-shot HSE06 against r²SCAN+rVV10": {"on_each_member's_sign": {"agree": 3, "disagree": 0}, "on_each_pair's_order": {"agree": 0, "disagree": 0, "too_close_to_tell": 3}, "mean_difference": -0.101, "mean_absolute_difference_as_percent_of_the_mean_size": 43.7, "mean_absolute_difference_in_changes_between_members_as_percent_of_their_mean_size": null}}}, {"quantity": "the film's energy over the compound's usual crystal, against free H2O at 0 K, in meV per cation", "methods_and_checks": ["Single points, in VASP unless another code is named, on r²SCAN+rVV10 structures that the learned potential PET-MAD searched, at 0 K with static nuclei. One-shot HSE06 is HSE06's energy and levels on r²SCAN+rVV10's orbitals, without self-consistency. r²SCAN+rVV10's adsorption energies of water, with no vibrations, against 10 heats measured on oxides' powders: 39% off on average (our mark is 25%), and 10 are too large in size; the changes between them are 59% off (mark 50%), and 26 of 33 go the right way. This missed our marks. r²SCAN+rVV10's adsorption energies of water and ammonia, with no vibrations, against 6 from thermal desorption off single faces of TiO2 and MgO: 24% off on average (our mark is 25%), and 5 are too large in size; the changes between them are 40% off (mark 50%), and 6 of 6 go the right way. This met our marks. r²SCAN+rVV10's surface energies with water, against 7 measured on powders: 62% off on average (our mark is 25%), and 0 are too large in size; the changes between them are 92% off (mark 50%), and 13 of 17 go the right way. This missed our marks. A search with twice the effort, from another seed, found a lower form, by over 0.02 J/m², in 3 of 34 films with an ending or moved ions that keep their phase. The largest gain was 0.09 J/m², or 8% of their mean surface energy. The records give the forms so found, but a film with no such start may have missed as much."], "members": [{"member": "HfO2", "r²SCAN+rVV10": 65.3, "r²SCAN": 33.2, "PBEsol": 19.4, "LDA": -9.7, "one-shot HSE06": 36.3}, {"member": "ZrO2", "r²SCAN+rVV10": 61.1, "r²SCAN": 31.4, "PBEsol": 19.3, "LDA": -8.7, "one-shot HSE06": 35.7}, {"member": "Hf0.5Zr0.5O2", "r²SCAN+rVV10": 62.5, "r²SCAN": 31.6, "PBEsol": 18.7, "LDA": -10.3, "one-shot HSE06": 34.4}], "agreement": {"margin": 3.0, "all methods": {"on_each_member's_sign": {"agree": 0, "disagree": 3}, "on_each_pair's_order": {"agree": 0, "disagree": 0, "too_close_to_tell": 3}}, "r²SCAN against r²SCAN+rVV10": {"on_each_member's_sign": {"agree": 3, "disagree": 0}, "on_each_pair's_order": {"agree": 0, "disagree": 0, "too_close_to_tell": 3}, "mean_difference": -30.9, "mean_absolute_difference_as_percent_of_the_mean_size": 49.1, "mean_absolute_difference_in_changes_between_members_as_percent_of_their_mean_size": null}, "PBEsol against r²SCAN+rVV10": {"on_each_member's_sign": {"agree": 3, "disagree": 0}, "on_each_pair's_order": {"agree": 0, "disagree": 0, "too_close_to_tell": 3}, "mean_difference": -43.8, "mean_absolute_difference_as_percent_of_the_mean_size": 69.6, "mean_absolute_difference_in_changes_between_members_as_percent_of_their_mean_size": null}, "LDA against r²SCAN+rVV10": {"on_each_member's_sign": {"agree": 0, "disagree": 3}, "on_each_pair's_order": {"agree": 0, "disagree": 0, "too_close_to_tell": 3}, "mean_difference": -72.5, "mean_absolute_difference_as_percent_of_the_mean_size": 115.2, "mean_absolute_difference_in_changes_between_members_as_percent_of_their_mean_size": null}, "one-shot HSE06 against r²SCAN+rVV10": {"on_each_member's_sign": {"agree": 3, "disagree": 0}, "on_each_pair's_order": {"agree": 0, "disagree": 0, "too_close_to_tell": 3}, "mean_difference": -27.5, "mean_absolute_difference_as_percent_of_the_mean_size": 43.7, "mean_absolute_difference_in_changes_between_members_as_percent_of_their_mean_size": null}}}, {"quantity": "the film's gap, in eV", "methods_and_checks": ["Single points, in VASP unless another code is named, on r²SCAN+rVV10 structures that the learned potential PET-MAD searched, at 0 K with static nuclei. One-shot HSE06 is HSE06's energy and levels on r²SCAN+rVV10's orbitals, without self-consistency. The crystals' ionisation energies in HSE06, one-shot or self-consistent, against 9 from photoemission on oxides and GaN: 7% off on average (our mark is 10%), and 3 are too large in size; the changes between them are 71% off (mark 50%), and 24 of 27 go the right way. This missed our marks. A search with twice the effort, from another seed, found a lower form, by over 0.02 J/m², in 3 of 34 films with an ending or moved ions that keep their phase. The largest gain was 0.09 J/m², or 8% of their mean surface energy. The records give the forms so found, but a film with no such start may have missed as much. With hydrogen on the faces, the levels depend on which of several nearly tied arrangements is lowest. In 33 of our first 94 watered films with several forms, those within 0.1 eV of each other differed by over 0.5 eV in the vacuum's step, and by up to 1.9 eV, or 30% of an ionisation energy. One-shot gaps are wider than self-consistent ones by 10% in TiO2, 32% in CeO2, and within 5% of them in our other compounds that had both."], "members": [{"member": "HfO2", "r²SCAN+rVV10": 4.65, "one-shot HSE06": 5.86}, {"member": "ZrO2", "r²SCAN+rVV10": 4.23, "one-shot HSE06": 5.41}, {"member": "Hf0.5Zr0.5O2", "r²SCAN+rVV10": 4.37, "one-shot HSE06": 5.56}], "agreement": {"margin": 0.05, "one-shot HSE06 against r²SCAN+rVV10": {"on_each_member's_sign": {"agree": 3, "disagree": 0}, "on_each_pair's_order": {"agree": 3, "disagree": 0}, "mean_difference": 1.19, "mean_absolute_difference_as_percent_of_the_mean_size": 27.0, "mean_absolute_difference_in_changes_between_members_as_percent_of_their_mean_size": 7.1}}}, {"quantity": "the crystal's ionisation energy through the film's faces, as their mean, in eV", "methods_and_checks": ["Single points, in VASP unless another code is named, on r²SCAN+rVV10 structures that the learned potential PET-MAD searched, at 0 K with static nuclei. One-shot HSE06 is HSE06's energy and levels on r²SCAN+rVV10's orbitals, without self-consistency. The crystals' ionisation energies in HSE06, one-shot or self-consistent, against 9 from photoemission on oxides and GaN: 7% off on average (our mark is 10%), and 3 are too large in size; the changes between them are 71% off (mark 50%), and 24 of 27 go the right way. This missed our marks. A search with twice the effort, from another seed, found a lower form, by over 0.02 J/m², in 3 of 34 films with an ending or moved ions that keep their phase. The largest gain was 0.09 J/m², or 8% of their mean surface energy. The records give the forms so found, but a film with no such start may have missed as much. With hydrogen on the faces, the levels depend on which of several nearly tied arrangements is lowest. In 33 of our first 94 watered films with several forms, those within 0.1 eV of each other differed by over 0.5 eV in the vacuum's step, and by up to 1.9 eV, or 30% of an ionisation energy. One-shot gaps are wider than self-consistent ones by 10% in TiO2, 32% in CeO2, and within 5% of them in our other compounds that had both."], "members": [{"member": "HfO2", "r²SCAN+rVV10": 6.55, "one-shot HSE06": 7.29}, {"member": "ZrO2", "r²SCAN+rVV10": 6.59, "one-shot HSE06": 7.32}, {"member": "Hf0.5Zr0.5O2", "r²SCAN+rVV10": 6.6, "one-shot HSE06": 7.33}], "agreement": {"margin": 0.05, "one-shot HSE06 against r²SCAN+rVV10": {"on_each_member's_sign": {"agree": 3, "disagree": 0}, "on_each_pair's_order": {"agree": 0, "disagree": 0, "too_close_to_tell": 3}, "mean_difference": 0.733, "mean_absolute_difference_as_percent_of_the_mean_size": 11.1, "mean_absolute_difference_in_changes_between_members_as_percent_of_their_mean_size": null}}}, {"quantity": "the energy of the change from the bare film, against free H2O at 0 K, in eV for each (H2O taken up)", "methods_and_checks": ["Single points, in VASP unless another code is named, on r²SCAN+rVV10 structures that the learned potential PET-MAD searched, at 0 K with static nuclei. One-shot HSE06 is HSE06's energy and levels on r²SCAN+rVV10's orbitals, without self-consistency. r²SCAN+rVV10's adsorption energies of water, with no vibrations, against 10 heats measured on oxides' powders: 39% off on average (our mark is 25%), and 10 are too large in size; the changes between them are 59% off (mark 50%), and 26 of 33 go the right way. This missed our marks. r²SCAN+rVV10's adsorption energies of water and ammonia, with no vibrations, against 6 from thermal desorption off single faces of TiO2 and MgO: 24% off on average (our mark is 25%), and 5 are too large in size; the changes between them are 40% off (mark 50%), and 6 of 6 go the right way. This met our marks. r²SCAN+rVV10's surface energies with water, against 7 measured on powders: 62% off on average (our mark is 25%), and 0 are too large in size; the changes between them are 92% off (mark 50%), and 13 of 17 go the right way. This missed our marks. A search with twice the effort, from another seed, found a lower form, by over 0.02 J/m², in 3 of 34 films with an ending or moved ions that keep their phase. The largest gain was 0.09 J/m², or 8% of their mean surface energy. The records give the forms so found, but a film with no such start may have missed as much."], "members": [{"member": "HfO2", "r²SCAN+rVV10": -1.742, "r²SCAN": -1.616, "PBEsol": -1.541, "LDA": -1.894, "one-shot HSE06": -1.449}, {"member": "ZrO2", "r²SCAN+rVV10": -1.582, "r²SCAN": -1.492, "PBEsol": -1.404, "LDA": -1.71, "one-shot HSE06": -1.367}, {"member": "Hf0.5Zr0.5O2", "r²SCAN+rVV10": -1.637, "r²SCAN": -1.544, "PBEsol": -1.459, "LDA": -1.766, "one-shot HSE06": -1.409}], "agreement": {"margin": 0.03, "all methods": {"on_each_member's_sign": {"agree": 3, "disagree": 0}, "on_each_pair's_order": {"agree": 3, "disagree": 0}}, "r²SCAN against r²SCAN+rVV10": {"on_each_member's_sign": {"agree": 3, "disagree": 0}, "on_each_pair's_order": {"agree": 3, "disagree": 0}, "mean_difference": 0.103, "mean_absolute_difference_as_percent_of_the_mean_size": 6.2, "mean_absolute_difference_in_changes_between_members_as_percent_of_their_mean_size": 22.5}, "PBEsol against r²SCAN+rVV10": {"on_each_member's_sign": {"agree": 3, "disagree": 0}, "on_each_pair's_order": {"agree": 3, "disagree": 0}, "mean_difference": 0.186, "mean_absolute_difference_as_percent_of_the_mean_size": 11.2, "mean_absolute_difference_in_changes_between_members_as_percent_of_their_mean_size": 14.4}, "LDA against r²SCAN+rVV10": {"on_each_member's_sign": {"agree": 3, "disagree": 0}, "on_each_pair's_order": {"agree": 3, "disagree": 0}, "mean_difference": -0.136, "mean_absolute_difference_as_percent_of_the_mean_size": 8.2, "mean_absolute_difference_in_changes_between_members_as_percent_of_their_mean_size": 15.0}, "one-shot HSE06 against r²SCAN+rVV10": {"on_each_member's_sign": {"agree": 3, "disagree": 0}, "on_each_pair's_order": {"agree": 3, "disagree": 0}, "mean_difference": 0.245, "mean_absolute_difference_as_percent_of_the_mean_size": 14.8, "mean_absolute_difference_in_changes_between_members_as_percent_of_their_mean_size": 48.7}}}, {"quantity": "the mean surface stress, in N/m", "methods_and_checks": ["Single points, in VASP unless another code is named, on r²SCAN+rVV10 structures that the learned potential PET-MAD searched, at 0 K with static nuclei. One-shot HSE06 is HSE06's energy and levels on r²SCAN+rVV10's orbitals, without self-consistency. It hasn't been checked against measurements. A search with twice the effort, from another seed, found a lower form, by over 0.02 J/m², in 3 of 34 films with an ending or moved ions that keep their phase. The largest gain was 0.09 J/m², or 8% of their mean surface energy. The records give the forms so found, but a film with no such start may have missed as much."], "members": [{"member": "HfO2", "r²SCAN+rVV10": 0.98}, {"member": "ZrO2", "r²SCAN+rVV10": 0.9}, {"member": "Hf0.5Zr0.5O2", "r²SCAN+rVV10": 0.89}]}]}